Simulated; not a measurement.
{"formula": "Li4Ca3Si2N6", "space_group": "C2/m", "property": "Seebeck coefficient against doping and temperature", "of": {"carriers": "electrons"}, "method": {"name": "Boltzmann equation at a constant relaxation time, on r²SCAN's bands with spin–orbit coupling", "program": "The DFT code and BoltzTraP2 26.3.1", "known_error": "In our only tests with gaps over 1 eV in r²SCAN, on three oxides and TiCoSb, whose gaps reach 2.2 eV, it fell short of all 14 measured coefficients, typically by a third."}, "notes": ["BoltzTraP2 interpolated the bands from 487 k-points that symmetry leaves distinct, and misses further points near the edges by about 1 meV.", "Each mass is that of one parabolic band with as many electrons and the same conductivity or Seebeck coefficient.", "The values without an axis are for grains of all orientations side by side. In so low a symmetry the axes are the conductivity's principal ones, which are found anew at each doping and temperature.", "While one sign of carrier conducts, the coefficient depends on how the relaxation time changes with energy, and not on its length. The second set of values has scattering in proportion to the density of states, which in doped crystals missed measurements by more, nearly always falling short, and sometimes had the wrong sign.", "The highest power factor is sought among the dopings of 10¹⁷ to 10²¹ per cm³ that give the coefficient the carriers' own sign, and leave the Fermi level within 0.5 eV of the gap.", "Doping only moves the Fermi level in the static crystal's bands, which is crude at 10²¹ per cm³. Phonon drag and polarons are left out, and whether the crystal can be so doped or so heated isn't calculated.", "The remaining notes are on the crystal's structure and ground state.", "The gap in r²SCAN is typically 20 to 30% too narrow, by our tests."], "values": {"net_doping_per_cm3": [1e+18, 1e+19, 1e+20, 1e+21], "seebeck_coefficient_microvolt_per_K": {"300 K": [-501, -305, -126, -28], "600 K": [-586, -388, -197, -55], "900 K": [-635, -437, -242, -79]}, "seebeck_coefficient_with_scattering_by_density_of_states_microvolt_per_K": {"300 K": [-457, -263, -97, -16], "600 K": [-545, -348, -162, -32], "900 K": [-594, -396, -204, -46]}, "seebeck_coefficient_by_axis_microvolt_per_K": {"best conducting": {"300 K": [-499, -303, -124, -27], "600 K": [-582, -385, -194, -52], "900 K": [-630, -432, -238, -75]}, "second": {"300 K": [-501, -305, -126, -27], "600 K": [-586, -388, -198, -53], "900 K": [-634, -436, -242, -75]}, "third": {"300 K": [-518, -321, -142, -37], "600 K": [-610, -412, -220, -72], "900 K": [-663, -465, -270, -102]}}, "conductivity_over_relaxation_time_1e18_per_ohm_m_s": {"300 K": [0.039, 0.39, 3.8, 35], "600 K": [0.038, 0.38, 3.8, 34], "900 K": [0.037, 0.37, 3.7, 33]}, "conductivity_over_relaxation_time_by_axis_1e18_per_ohm_m_s": {"best conducting": {"300 K": [0.084, 0.83, 8.2, 69], "600 K": [0.08, 0.8, 7.9, 67], "900 K": [0.077, 0.77, 7.5, 65]}, "second": {"300 K": [0.024, 0.24, 2.4, 21], "600 K": [0.023, 0.23, 2.3, 21], "900 K": [0.023, 0.23, 2.3, 20]}, "third": {"300 K": [0.0092, 0.093, 1.0, 14], "600 K": [0.011, 0.11, 1.1, 14], "900 K": [0.012, 0.12, 1.2, 14]}}, "fermi_level_above_the_conduction_band_bottom_eV": {"300 K": [-0.09, -0.02, 0.06, 0.34], "600 K": [-0.23, -0.1, 0.04, 0.34], "900 K": [-0.39, -0.21, -0.01, 0.33]}, "conductivity_mass_in_electron_masses": {"300 K": [0.72, 0.72, 0.73, 0.81], "600 K": [0.74, 0.74, 0.75, 0.82], "900 K": [0.76, 0.76, 0.77, 0.85]}, "seebeck_mass_in_electron_masses": {"300 K": [1.1, 1.1, 1.0, 0.94], "600 K": [1.0, 1.0, 1.0, 0.93], "900 K": [1.0, 0.99, 0.99, 0.91]}, "highest_power_factor_over_relaxation_time_1e10_W_per_m_K2_s": {"300 K": 6.1, "600 K": 16, "900 K": 26}, "doping_at_that_power_factor_per_cm3": {"300 K": 8e+19, "600 K": 2e+20, "900 K": 3e+20}, "seebeck_coefficient_at_that_power_factor_microvolt_per_K": {"300 K": -142, "600 K": -143, "900 K": -150}, "gap_of_these_bands_eV": 2.77}, "structure": {"cell": {"a": 5.775, "b": 9.679, "c": 5.958, "beta": 90.55}, "sites": [["Li", "8j", 0.1394, 0.3244, 0.8744], ["Ca", "2a", 0, 0, 0], ["Ca", "4h", 0, 0.1855, 0.5], ["Si", "4i", 0.3818, 0, 0.6693], ["N", "4i", 0.3071, 0, 0.3676], ["N", "8j", 0.2146, 0.3506, 0.2093]], "relaxed_in": "r²SCAN", "starting_structure": "a calculated one from the Materials Project"}, "ground_state": {"method": "r²SCAN", "program": "dft", "energy_above_hull_meV_per_atom": 0, "magnetic_order": "none"}, "notes_on_the_results": {"notes": ["The bands have a gap of 2.77 eV, against a gap of 2.77 eV without spin–orbit coupling.", "Within 0.3 eV of their bottom, the conduction bands have minima at the zone-boundary point k = (0, 1, 0) (one valley). Here k is in the reciprocal axes of the conventional cell. Valleys with a barrier of under 15 meV between them count as one."]}, "run_times": {"this_property": ["r²SCAN+SOC single point with band energies, 3 runs (15 atoms, 60 k-points): from 17 s (bands at 72 k-points) to 47 s (bands at 255 k-points) on 16 vCPUs (AMD EPYC), summing to 1.8 min.", "BoltzTraP2, band interpolation and Boltzmann transport (15 atoms, 8 bands, 487 irreducible k-points): 7 s on 4 vCPUs (Intel Xeon).", "BoltzTraP2, band interpolation and search for valleys (15 atoms, 8 bands, 487 irreducible k-points): 4 s on 4 vCPUs (Intel Xeon).", "Together these used 29 vCPU-minutes."]}}